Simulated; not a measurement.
{"formula": "Mn2RhGe", "space_group": "F-43m", "property": "relaxed structure and formation energy", "method": {"name": "r²SCAN", "program": "dft", "known_error": "On magnetic metals in our tests, it missed measured formation enthalpies by 0.08 eV per atom and volumes by 2% on average. Its competing phases and elements may have used any of our builds. Put on one zero, their energies agreed within 0.13 meV per atom in nine of ten, but about one magnetic run in fifty ended in another state."}, "notes": ["A learned potential took the relaxation's first steps, and DFT finished it. No distortion of lower symmetry was looked for, except any that an order of spins or orbitals brings, so the crystal may be unstable against one.", "The hull is built from a list of measured and predicted phases of these elements, in the same method. Most of those were relaxed by a learned potential and then loosely by DFT, which in a few left the potential's cell as it was.", "In our tests the cohesive energies of 22 transition metals missed by 0.4 eV per atom on average, and a compound carries its elements' errors in proportion.", "The states at the Fermi level are averaged over about 0.1 eV.", "A label such as Mn1 counts that element's sites, in the structure's order.", "The formation energy is relative to antiferromagnetic δ-Mn (lower in r²SCAN than its usual form), fcc Rh and diamond Ge.", "Our list of phases has no other structure of this formula, so none was compared.", "r²SCAN can give a metal moments that are too large, or that the real one lacks, and can choose the wrong order.", "r²SCAN's large moments on Mn made several metals' volumes over 5% too large in our tests."], "caution": "Some of these results are doubtful; see the notes after them.", "values": {"formation_energy_eV_per_atom": -0.344, "energy_above_hull_meV_per_atom": 72, "cohesive_energy_eV_per_atom": 4.29, "band_gap_eV": 0.0, "states_at_fermi_level_per_eV_per_atom": 0.41, "unenhanced_sommerfeld_coefficient_mJ_per_K2_per_mol_of_atoms": 0.97, "density_g_per_cm3": 8.48, "volume_Å3_per_atom": 13.98, "magnetic_order": "ferrimagnetic", "kind_of_order_is_decided_in_this_method": false, "net_moment_μB_per_formula_unit": 0.31, "dimensions_of_bonding": 3, "is_polar": false, "nearest_neighbours_Å": {"Mn–Ge": 2.63, "Mn–Mn": 2.63, "Mn–Rh": 2.63}, "neighbours": {"Mn1": "4 Ge at 2.63 Å, 4 Mn at 2.63 Å and 6 Rh at 3.03 Å", "Mn2": "4 Mn at 2.63 Å, 4 Rh at 2.63 Å and 6 Ge at 3.03 Å", "Rh": "10 Mn (4 at 2.63 and 6 at 3.03 Å) and 4 Ge at 2.63 Å", "Ge": "10 Mn (4 at 2.63 and 6 at 3.03 Å) and 4 Rh at 2.63 Å"}, "lowest_mixture_of_other_formulas": [{"formula": "MnRhGe", "space_group": "Ima2", "share_of_atoms": 0.583, "formation_energy_eV_per_atom": -0.531, "structure_is_from": "the Materials Project"}, {"formula": "Mn3Rh", "space_group": "Pm-3m", "share_of_atoms": 0.222, "formation_energy_eV_per_atom": -0.331, "structure_is_from": "the Materials Project"}, {"formula": "Mn5Ge2", "space_group": "Ibam", "share_of_atoms": 0.194, "formation_energy_eV_per_atom": -0.169, "structure_is_from": "the Materials Project"}], "energy_above_that_mixture_meV_per_atom": 72}, "structure": {"cell": {"a": 6.07}, "sites": [["Mn", "4a", 0, 0, 0], ["Mn", "4c", 0.25, 0.25, 0.25], ["Rh", "4b", 0.5, 0.5, 0.5], ["Ge", "4d", 0.75, 0.75, 0.75]], "relaxed_in": "r²SCAN", "before_relaxation": {"source": "a calculated one from the Open Quantum Materials Database", "space_group": "F-43m", "cell": {"a": 5.919}, "sites": [["Mn", "4a", 0, 0, 0], ["Mn", "4c", 0.25, 0.25, 0.25], ["Rh", "4b", 0.5, 0.5, 0.5], ["Ge", "4d", 0.75, 0.75, 0.75]]}}, "notes_on_the_results": {"notes": ["In a separate calculation of its elastic constants at 0 K, a strain lowered the structure's energy, so it came out mechanically unstable. These values are for it undistorted.", "The magnetic order is undecided, since the lowest states are too close to rank with confidence."]}, "run_times": {"relaxation_and_ground_state": ["The learned potential PET-OMat, first guess at the structure, which DFT may not use (4 atoms): 10 s on 4 vCPUs (Intel Xeon).", "r²SCAN single point, 9 runs (spin-polarised): from 5 s (4 atoms, 9×9×9 k-mesh, light settings) to 39 s (16 atoms, 256 k-points, light settings) on 4 vCPUs, summing to 2.1 min.", "r²SCAN single point, 4 runs (spin-polarised): from 14 s (16 atoms, 256 k-points, light settings) to 21 s (8 atoms, 2,048 k-points) on 16 vCPUs (AMD EPYC), summing to 65 s.", "r²SCAN relaxation, 2 runs (4 atoms, 9×9×9 k-mesh, spin-polarised): 9 s (5 steps) and 13 s (6 steps) on 4 vCPUs (AMD EPYC).", "r²SCAN relaxation, 4 runs (spin-polarised): from 11 s (8 atoms, 392 k-points, 5 steps) to 12 s (8 atoms, 392 k-points, 7 steps) on 16 vCPUs (AMD EPYC), summing to 46 s.", "r²SCAN single point with band energies (4 atoms, 16×16×16 k-mesh, bands at 132 k-points, spin-polarised): 24 s on 4 vCPUs (Intel Xeon).", "Together these used 42 vCPU-minutes."]}}